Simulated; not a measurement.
{"formula": "Zr4FeRu3", "space_group": "P4/mmm", "property": "altermagnetism and spin splitting", "method": {"name": "r²SCAN", "program": "dft", "known_error": "Its classing of a given order agreed with a second analysis for all 137 antiferromagnets in our tests, so it is as sure as the calculated order and structure."}, "notes": ["The remaining notes are on the crystal's structure and ground state.", "r²SCAN puts the magnetic metals Cr, Fe and Co too low in energy beside many of their compounds, so one that has been made can seem unstable, most of all where that element is among its competing phases.", "r²SCAN can give a metal moments that are too large, or that the real one lacks, and can choose the wrong order."], "caution": "The crystal's structure or ground state is in some doubt; see the notes after the results.", "structure": {"cell": {"a": 3.245, "c": 12.959}, "sites": [["Zr", "2g", 0, 0, 0.1205], ["Zr", "2g", 0, 0, 0.3733], ["Fe", "1c", 0.5, 0.5, 0], ["Ru", "1d", 0.5, 0.5, 0.5], ["Ru", "2h", 0.5, 0.5, 0.2488]], "relaxed_in": "r²SCAN", "starting_structure": "a calculated one from the Alexandria database"}, "values": {"is_altermagnet": false, "largest_spin_moment_within_a_sphere_μB": 1.49}, "ground_state": {"method": "r²SCAN", "program": "dft", "energy_above_hull_meV_per_atom": 28, "magnetic_order": "antiferromagnetic", "kind_of_order_is_decided_in_this_method": false}, "notes_on_the_results": {"notes": ["In the calculated order, spins are parallel out to 11.70 Å, and opposed in all of the Fe–Fe pairs at 12.96 Å and in none at 12.98 Å. The real crystal's pattern can be another.", "It isn't an altermagnet, since a translation takes one spin's atoms to the other's, which makes the two spins' bands the same at every k-point. None of the orders that were searched is one.", "The remaining notes are on the crystal's structure and ground state.", "The magnetic order is undecided, since the lowest states are too close to rank with confidence."]}}